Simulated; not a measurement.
{"formula": "NbPd2Pt2", "space_group": "C2/m", "property": "electric field gradients and quadrupole couplings", "method": {"name": "r²SCAN", "program": "our DFT code", "known_error": "These runs use's own PAW data, which differ from the ground state's."}, "notes": ["The gradients are for atoms at rest. Vzz is the tensor's principal value of largest size. A coupling is the size of eQVzz/h, for the isotope's tabulated quadrupole moment Q (Stone, IAEA, INDC(NDS)-0833, 2021).", "Spin–orbit coupling is left out, which can move the gradients at and beside Pt. In our tests it moved some heavy elements' by next to nothing, and Bi's in Bi₂Se₃ by over half.", "We haven't compared a gradient at Pt with measurement, so the known error doesn't cover it."], "caution": "Some of these results are doubtful; see the notes after them.", "structure": {"cell": {"a": 8.856, "b": 3.907, "c": 6.242, "beta": 134.44}, "sites": [["Nb", "2a", 0, 0, 0], ["Pd", "4i", 0.2007, 0, 0.599], ["Pt", "4i", 0.3997, 0, 0.1944]], "relaxed_in": "r²SCAN", "starting_structure": "a calculated one from the Alexandria database"}, "values": {"sites": {"Nb": {"Vzz_1e21_V_per_m2": 3.15, "asymmetry": 0.95, "isotope": "93Nb", "quadrupole_coupling_size_MHz": 24.4, "highest_NQR_line_MHz": 3.75}, "Pd": {"Vzz_1e21_V_per_m2": -3.35, "asymmetry": 0.68, "isotope": "105Pd", "quadrupole_coupling_size_MHz": 53.5, "highest_NQR_line_MHz": 14.9}, "Pt": {"Vzz_1e21_V_per_m2": -8.72, "asymmetry": 0.92, "Vzz_axis": "at 88° to its shortest bond (to Nb)"}}}, "ground_state": {"method": "r²SCAN", "program": "our DFT code", "energy_above_hull_meV_per_atom": 65, "magnetic_order": "none"}, "notes_on_the_results": {"notes": ["By Löwdin's projections in our DFT code, Pt's d orbitals hold 8.95 electrons, and dxy + dx²−y² − (dxz + dyz)/2 − dz² is −0.05, with z along the axis of Vzz. These counts move charge from anions to cations, so they compare only between sites with like neighbours, and to about 0.03 electron. A positive imbalance makes Vzz more positive, but uneven p orbitals, which aren't counted, often outweigh it.", "The gradient at Pd and Pt is what is left of large parts that cancel. In our repeats of gradients over 0.3 × 10²¹ V/m² that passed our other checks, our DFT code's and VASP's sizes differed by over a quarter at 3 of 36 sites of Pd.", "At Nb and Pd, a coarser mesh of k-points may change the gradient by up to a quarter, or by 0.04 × 10²¹ V/m² where it is small.", "Where the asymmetry is near 1, Vzz's sign and axis say little."]}, "run_times": {"this_property": ["Our DFT code, r²SCAN single point with electric field gradients (5 atoms, 5,324 k-points): 72 s on 16 vCPUs (Intel Xeon).", "Our DFT code, r²SCAN single point with electric field gradients on a coarser k-mesh as a check (5 atoms, 2,400 k-points): 78 s on 4 vCPUs (Intel Xeon).", "Our DFT code, r²SCAN single point (5 atoms, 1,215 k-points): 26 s on 4 vCPUs (Intel Xeon).", "Together these used 26 vCPU-minutes."]}}